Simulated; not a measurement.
{"formula": "SrCuAlSe3", "space_group": "P2_1/m", "property": "effective masses", "method": {"name": "r²SCAN without spin–orbit coupling or phonons, as the bare bands' conductivity masses, averaged over each edge's carriers at 300 K", "program": "The DFT code and BoltzTraP2 26.3.1", "known_error": "In our tests against HSE06 with spin–orbit coupling, r²SCAN's mean masses were 8% off for the electrons of 12 semiconductors and 13% off for the holes of nine, which were mostly too light."}, "notes": ["A carrier's mass is the harmonic mean over directions.", "The distance to the next band is the least at one k-point, among the states within 0.1 eV of the edge.", "Coordinates of k are in the reciprocal axes of the conventional cell.", "The remaining notes are on the crystal's structure and ground state.", "r²SCAN puts Cu's and Ag's filled d levels too high, so such a compound's gap is typically 0.6 to 1.1 eV too narrow, and can close."], "caution": "Some of these results are doubtful; see the notes after them.", "structure": {"cell": {"a": 8.087, "b": 3.926, "c": 8.738, "beta": 105.47}, "sites": [["Sr", "2e", 0.1955, 0.25, 0.2542], ["Cu", "2e", 0.0667, 0.25, 0.5783], ["Al", "2e", 0.6674, 0.25, 0.1502], ["Se", "2e", 0.1213, 0.25, 0.8678], ["Se", "2e", 0.5529, 0.25, 0.8529], ["Se", "2e", 0.7532, 0.25, 0.4527]], "relaxed_in": "r²SCAN", "starting_structure": "a calculated one from the Open Quantum Materials Database"}, "values": {"electron_mass_mₑ": 0.65, "electron_masses_by_direction_mₑ": {"along b": 0.37, "at 14° from [101]": 0.78, "at 10° from [10−1]": 1.5}, "electron_density_of_states_mass_mₑ": 0.7, "effective_density_of_conduction_states_at_300_K_per_cm3": 1.5e+19, "conduction_bottom_at": "zone-boundary point k = (0, 0, 0.5)", "distance_to_the_next_conduction_band_eV": 0.13, "hole_mass_mₑ": 0.88, "hole_masses_by_direction_mₑ": {"along b": 0.32, "at 12° from the normal to the bc plane": 4.3, "at 12° from c": 16}, "hole_density_of_states_mass_mₑ": 2.1, "effective_density_of_valence_states_at_300_K_per_cm3": 7.6e+19, "valence_top_at": "Γ", "distance_to_the_next_valence_band_eV": 0.49}, "ground_state": {"method": "r²SCAN", "program": "dft", "energy_above_hull_meV_per_atom": 95, "magnetic_order": "none"}, "notes_on_the_results": {"notes": ["HSE06 puts the conduction bottom at Γ, so the electrons' masses may differ from these."]}, "run_times": {"this_property": ["r²SCAN single point with band energies (12 atoms, 36 k-points, bands at 59 k-points): 21 s on 4 vCPUs (AMD EPYC).", "r²SCAN single point with band energies, 5 runs (12 atoms, 36 k-points): from 10 s (bands at 255 k-points) to 16 s (bands at 320 k-points) on 16 vCPUs (AMD EPYC), summing to 68 s.", "BoltzTraP2, band interpolation and Boltzmann transport (12 atoms, 3 bands, 757 irreducible k-points): 25 s on 4 vCPUs (AMD EPYC).", "Together these used 21 vCPU-minutes."]}}